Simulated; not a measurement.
{"formula": "C15H15N3S", "space_group": "P-1", "property": "band gap", "method": {"name": "HSE06, without phonons or spin–orbit coupling, but for the values that name the coupling", "program": "dft", "known_error": ""}, "notes": ["Coordinates of k are in the reciprocal axes of the conventional cell."], "values": {"band_gap_eV": 3.36, "gap_type": "indirect", "valence_top_at": "zone-boundary point k = (0, 0, 0.5)", "conduction_bottom_at": "zone-boundary point k = (0.5, 0.5, 0)", "least_direct_gap_eV": 3.52, "least_direct_gap_at": "zone-boundary point k = (0.5, 0.5, 0)", "band_gap_with_spin_orbit_eV": 3.36}, "structure": {"cell": {"a": 5.762, "b": 10.217, "c": 11.341, "alpha": 106.24, "beta": 90.82, "gamma": 87.6}, "sites": [["C", "2i", 0.0266, 0.4596, 0.3344], ["C", "2i", 0.0757, 0.6967, 0.2642], ["C", "2i", 0.1045, 0.3884, 0.7829], ["C", "2i", 0.1306, 0.5074, 0.7478], ["C", "2i", 0.2078, 0.5447, 0.3814], ["C", "2i", 0.2151, 0.806, 0.9962], ["C", "2i", 0.2199, 0.8875, 0.9169], ["C", "2i", 0.2356, 0.6645, 0.3473], ["C", "2i", 0.2773, 0.9908, 0.687], ["C", "2i", 0.4067, 0.7224, 0.0072], ["C", "2i", 0.3888, 0.1968, 0.1415], ["C", "2i", 0.4186, 0.8865, 0.848], ["C", "2i", 0.3959, 0.279, 0.0624], ["C", "2i", 0.4301, 0.7528, 0.3957], ["C", "2i", 0.4327, 0.2651, 0.4967], ["H", "2i", 0.0071, 0.3672, 0.3619], ["H", "2i", 0.0934, 0.7912, 0.2402], ["H", "2i", 0.0594, 0.8075, 0.0492], ["H", "2i", 0.0717, 0.9524, 0.908], ["H", "2i", 0.2289, 0.3604, 0.8451], ["H", "2i", 0.2732, 0.5731, 0.7834], ["H", "2i", 0.2209, 0.094, 0.5598], ["H", "2i", 0.2349, 0.1973, 0.1957], ["H", "2i", 0.2467, 0.3456, 0.0575], ["H", "2i", 0.3286, 0.5171, 0.4452], ["H", "2i", 0.3772, 0.167, 0.4392], ["H", "2i", 0.2759, 0.3296, 0.5269], ["H", "2i", 0.3998, 0.6589, 0.0692], ["H", "2i", 0.416, 0.9777, 0.2274], ["H", "2i", 0.4649, 0.6903, 0.561], ["N", "2i", 0.3361, 0.0812, 0.6253], ["N", "2i", 0.4334, 0.9734, 0.7713], ["N", "2i", 0.4774, 0.8409, 0.3379], ["S", "2i", 0.0294, 0.9078, 0.6493]], "relaxed_in": "r²SCAN+rVV10", "starting_structure": "a measured one from the Crystallography Open Database"}, "ground_state": {"method": "r²SCAN+rVV10", "program": "dft", "energy_above_hull_meV_per_atom": 196, "band_gap_eV": 2.64, "magnetic_order": "none"}, "notes_on_the_results": {"notes": ["Spin–orbit coupling doesn't change the gap in r²SCAN on this structure, and so is taken not to change HSE06's.", "The remaining notes are on the crystal's structure and ground state.", "Its volume ends 9% smaller than in the measured structure from which it began. The calculation leaves out thermal and zero-point expansion."]}, "run_times": {"this_property": ["HSE06 single point with band energies (68 atoms, 16 k-points, bands at 5 k-points): 58 s on 32 vCPUs (Intel Xeon).", "r²SCAN single point, 2 runs (68 atoms): 10 s (16 k-points) and 52 s (72 k-points) on 16 vCPUs (Intel Xeon).", "r²SCAN single point with band energies, 3 runs (68 atoms, 16 k-points): from 33 s (bands at 60 k-points) to 61 s (bands at 74 k-points) on 16 vCPUs (Intel Xeon), summing to 2.3 min.", "r²SCAN+SOC single point with band energies (68 atoms, 16 k-points, with a search for the band edges over many further k-points): 1.9 min on 16 vCPUs (Intel Xeon).", "Together these used 1.9 vCPU-hours.", "Of these, the runs added for a study of the band edges with spin–orbit coupling (methods run: r²SCAN, r²SCAN+SOC) used 84 vCPU-minutes.", "A calculation may also rest on runs that weren't added for it."]}}